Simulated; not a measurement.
{"formula": "Ge2ON2", "space_group": "Cc", "property": "band gap under pressure", "method": {"name": "r²SCAN, from cells of slightly less and more volume with the shape and atoms relaxed, at 0 K", "program": "dft", "known_error": "In our tests of r²SCAN on nine mostly stiff crystals without moments, the gap's dE/d ln V was on average 1.0 eV from the measured one and its dE/dP 7 meV per GPa, though a soft crystal's error per GPa can be many times that."}, "notes": ["The remaining notes are on the crystal's structure and ground state.", "The gap in r²SCAN is typically 20 to 30% too narrow, by our tests."], "caution": "The crystal's structure or ground state is in some doubt; see the notes after the results.", "values": {"gap_slope_with_pressure_meV_per_GPa": 66.9, "gap_slope_with_log_volume_eV": -6.8, "least_direct_gap_slope_with_log_volume_eV": -7.16, "hydrostatic_bulk_modulus_GPa": 102}, "structure": {"cell": {"a": 9.84, "b": 5.405, "c": 5.899, "beta": 122.33}, "sites": [["Ge", "4a", 0, 0.0728, 0], ["Ge", "4a", 0.1722, 0.4167, 0.491], ["O", "4a", 0.1697, 0.1238, 0.6235], ["N", "4a", 0.0807, 0.3833, 0.1259], ["N", "4a", 0.3807, 0.4798, 0.1396]], "relaxed_in": "r²SCAN", "starting_structure": "a calculated one from the Alexandria database"}, "ground_state": {"method": "r²SCAN", "program": "dft", "energy_above_hull_meV_per_atom": 36, "band_gap_eV": 3.2, "magnetic_order": "none"}, "notes_on_the_results": {"notes": ["With 2% less and more volume (steps of 0.02 in ln V), and the shape and atoms relaxed, the pressure changes by +2.04 and −2.03 GPa, which is a bulk modulus of 102 GPa. Each 1% of volume changes a by 0.44%, b by 0.35% and c by 0.15%, and the angles too.", "The r²SCAN gap changes by +131 meV when squeezed and by −141 meV when stretched, so dE/d ln V is −6.80 eV and dE/dP is 66.9 meV per GPa.", "The least direct gap changes by +137 meV when squeezed and by −150 meV when stretched, so its dE/d ln V is −7.16 eV and its dE/dP is 70.5 meV per GPa.", "The remaining notes are on the crystal's structure and ground state.", "Another structure of this formula, a measured one (COD 1001224) in space group Cmc2_1, lies 31 meV per atom below the crystal."]}, "run_times": {"this_property": ["r²SCAN relaxation in a fixed cell, 7 runs (10 atoms, 300 k-points): from 8 s (2 steps) to 38 s (4 steps) on 16 vCPUs, summing to 1.9 min.", "r²SCAN single point with band energies, 3 runs (10 atoms, 72 k-points, bands at 77 k-points): 13 to 40 s each on 4 vCPUs, summing to 91 s.", "Together these used 37 vCPU-minutes."]}}